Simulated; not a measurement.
{"formula": "HfMn4Al8", "space_group": "I4/mmm", "property": "magnetic ordering temperature, exchange couplings and magnons", "method": {"name": "r²SCAN linear response, with a classical Monte Carlo", "program": "The DFT code and UppASD 6.0.2"}, "notes": ["The spins are turned slightly, with all the electrons free to relax, and the energy is mapped on E = −Σ J e·e over pairs of unit vectors, so a positive J favours parallel spins.", "The model leaves out anisotropy, which can hold a collinear order against a small gain.", "The Curie–Weiss temperature is much rougher than an ordering temperature, and can have the wrong sign where couplings compete.", "A coupling's neighbours are the number of such pairs that an atom of its first site has, on average.", "The values leave out spin–orbit coupling.", "The remaining notes are on the crystal's structure and ground state.", "r²SCAN can give a metal moments that are too large, or that the real one lacks, and can choose the wrong order."], "caution": "Some of these results are doubtful; see the notes after them.", "structure": {"cell": {"a": 8.643, "c": 5.149}, "sites": [["Hf", "2a", 0, 0, 0], ["Mn", "8f", 0.25, 0.25, 0.25], ["Al", "8i", 0.3375, 0, 0], ["Al", "8j", 0.2802, 0.5, 0]], "relaxed_in": "r²SCAN", "starting_structure": "a calculated one, made by putting other elements into a structure from the Materials Project or the Crystallography Open Database and relaxing it with the learned potential PET-OMat"}, "values": {"curie_temperature_K": null, "mean_field_temperature_K": null, "curie_weiss_temperature_K": 21, "model_keeps_the_order": false, "magnon_bandwidth_meV": null, "mean_spins_with_what_they_induce_μB": {"Mn": 2.39}, "chief_couplings": [{"pair": "Mn–Mn", "distance_Å": 2.57, "neighbours": 2, "J_meV": -74.8}, {"pair": "Mn–Mn", "distance_Å": 5.03, "neighbours": 4, "J_meV": 33.6}, {"pair": "Mn–Mn", "distance_Å": 5.03, "neighbours": 4, "J_meV": 3.2}, {"pair": "Mn–Mn", "distance_Å": 5.15, "neighbours": 2, "J_meV": 25.1}, {"pair": "Mn–Mn", "distance_Å": 6.11, "neighbours": 2, "J_meV": 10.1}, {"pair": "Mn–Mn", "distance_Å": 6.11, "neighbours": 2, "J_meV": -6.9}, {"pair": "Mn–Mn", "distance_Å": 6.63, "neighbours": 2, "J_meV": -15.5}, {"pair": "Mn–Mn", "distance_Å": 6.63, "neighbours": 2, "J_meV": 4.0}, {"pair": "Mn–Mn", "distance_Å": 6.63, "neighbours": 4, "J_meV": -2.5}, {"pair": "Mn–Mn", "distance_Å": 6.72, "neighbours": 8, "J_meV": -5.6}, {"pair": "Mn–Mn", "distance_Å": 8.64, "neighbours": 4, "J_meV": -13.3}]}, "ground_state": {"method": "r²SCAN", "program": "dft", "energy_above_hull_meV_per_atom": 34, "magnetic_order": "ferromagnetic", "kind_of_order_is_decided_in_this_method": false}, "notes_on_the_results": {"notes": ["In this calculation it is a metal. The moment on Hf (0.39 μB) counts as induced, and not as a spin. Induced moments are by Hirshfeld's partitioning.", "All of one atom's couplings add up to: Mn +5.54 meV. The model fades them out between 12 and 24 Å, and each sum is of the faded ones, though the chief couplings are given whole. Couplings that aren't listed change these sums markedly.", "Cooled in UppASD, the model ends in another collinear order, 180 meV per spin below this order. That gain is 98.5% of the cooled state's energy. In that state the Mn–Mn pairs at 2.57 Å that are parallel in this order have a mean cosine of −1.00, and the Mn–Mn pairs at 9.02 Å that are parallel in this order have a mean cosine of −1.00.", "In a classical Monte Carlo (UppASD) the cooled state orders at 987 K, against 1410 K in mean field. Since that state isn't the collinear order that was calculated, neither of its temperatures is given as a value. Couplings from small turns may not hold so far from the calculated order, so they suggest only that turning some spins would lower it.", "The response is on a k-mesh of 640 points, with a smearing of 0.1 eV.", "A metal's distant couplings converge slowly. In our test on 142 metals of up to 16 atoms, by the force theorem, a k-mesh 1.5 times as fine, with the couplings faded out by 36 Å, changed the mean-field temperature by a median 1%. It changed those stiffnesses and magnon speeds that we would give as values by a median 3%, and one in ten by over 14%, and it reversed the order's stability against small turns in 9 of the metals.", "The remaining notes are on the crystal's structure and ground state.", "The magnetic order is undecided, since the lowest states are too close to rank with confidence."]}, "run_times": {"this_property": ["r²SCAN single point (13 atoms, 96 k-points, spin-polarised, light settings): 10 s on 4 vCPUs (AMD EPYC).", "r²SCAN single point with exchange couplings (13 atoms, 640 k-points, spin-polarised): 4.5 min on 16 vCPUs (Intel Xeon).", "UppASD, classical Heisenberg Monte Carlo temperature scan with the model's ground state (4 spins and 2,484 couplings per cell, supercells of some thousands of spins): 5.5 min on 4 vCPUs (AMD EPYC).", "Together these used 95 vCPU-minutes."]}}